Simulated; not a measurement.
{"formula": "SrAgP", "space_group": "P6_3/mmc", "property": "point defect", "of": {"defect": "Cd on Ag's site"}, "method": {"name": "HSE06 supercell at one k-point, with the atoms held where r²SCAN left them after a search in PBEsol, and corrected for its size", "program": "VASP 6.6.1, with our DFT code for the band gap and the permittivities, our DFT code for the step to the valence-band top, and pydefect 0.10.1 for the correction", "known_error": "Twenty donors' levels were 0.13 eV from measured ones on average, but the eight deeper than 0.1 eV were 0.3 off and the worst 1.2. Any check of this hybrid's levels against measurement, here or in the notes, used r²SCAN's step from the supercell's highest filled level to the valence-band top. None was repeated with the hybrid's own step, which is used here. That step is calculated in our DFT code, and is taken to be the same in VASP."}, "notes": ["Charges from +1 to −1 were calculated, in a supercell of 48 atoms whose images lie 11.3 Å apart. There, at one mean-value k-point, away from Γ, VASP relaxed eleven defect structures with PBEsol, and then, with r²SCAN, the best at each charge that the defect held. A relaxation stops, often at its first step in the second functional, once it is predicted to gain under 4 meV more in the first or 8 meV in the second, and that gain is counted. One that runs out of steps may have up to 50 meV left. The size correction (after Kumagai and Oba) uses a static permittivity of 20 to 24 by axis.", "Only the nearest neighbours are listed, so longer bonds may be left out."], "caution": "Some of these results are doubtful; see the notes after them.", "structure": {"cell": {"a": 4.407, "c": 8.321}, "sites": [["Sr", "2a", 0, 0, 0], ["Ag", "2c", "1/3", "2/3", 0.25], ["P", "2d", "1/3", "2/3", 0.75]], "relaxed_in": "r²SCAN", "starting_structure": "a measured one from the Crystallography Open Database"}, "values": {"host_band_gap_eV": 0.89, "stable_charges": [1, 0], "further_charges_may_be_stable": true, "transition_levels": [{"charges": "+1/0", "above_valence_band_eV": null, "below_conduction_band_eV": null}]}, "ground_state": {"method": "r²SCAN", "program": "our DFT code", "energy_above_hull_meV_per_atom": 0, "magnetic_order": "none"}, "notes_on_the_results": {"notes": ["VASP then ran HSE06 on three of the defect's structures and on the perfect cell, with the atoms held. Those are the states that were stable in r²SCAN or might become so, and the hybrid hasn't tested any other charge. The valence-band top is the perfect cell's highest level, moved by HSE06's own step from its k-point to the true top, and the gap of 0.9 eV is HSE06's by our DFT code. The step from the perfect cell's highest filled level to the valence-band top is 0.59 eV, by two HSE06 runs in our DFT code on r²SCAN's structures: the perfect supercell at its one k-point, and the crystal's own cell on a k-mesh. Having only one k-point shifts that level, usually downwards through the exact exchange, and counting the step from it cancels that error.", "A carrier is widely spread in the hybrid. In so small a cell its exchange with itself and the size correction then make its level too deep, so that isn't settled.", "As the Fermi level rises through the gap, the defect's charge goes from +1 to 0. (+1/0) isn't settled, and came out 0.70 eV above the valence-band top and 0.19 eV below the conduction-band bottom. No negative state was found to be stable in the gap (though the crossing (0/−1) lies only 0.05 eV inside the conduction band).", "Counting from the valence-band top, the study from r²SCAN's energies, in the same gap, has (+1/0) at 0.76 eV.", "At a charge of +1, it has 3 P at 2.57 Å, where Ag had 3 P at 2.54 Å. At a charge of 0, with one unpaired electron, it has 3 P at 2.56 Å, where Ag had 3 P at 2.54 Å.", "At a charge of 0 a carrier has a wide orbital, which in so small a cell gains up to 0.12 eV too much by exchange with itself, so it may be bound that much less.", "At a charge of −1 the extra electrons spread widely from each of the search's usual starting structures that settled in PBEsol, whose conduction band lies too low. So four distorted starting structures were relaxed again at a k-point where that band lies 0.13 eV higher. The lowest structure that kept those electrons localised gave no such state back at the usual k-point, with its atoms held. A DX centre isn't ruled out.", "The remaining notes are on the crystal's structure and ground state.", "At its size, the gap in r²SCAN is typically 20 to 40% too narrow, by our tests, and can be under half the real one."]}, "run_times": {"this_property": ["Our DFT code, r²SCAN single point (6 atoms, 75 k-points): 5 s on 4 vCPUs (AMD EPYC).", "Our DFT code, HSE06 single point with band energies (6 atoms, 144 k-points, bands at 1 k-point): 20 s on 16 vCPUs (AMD EPYC).", "Our DFT code, r²SCAN single point with band energies (6 atoms, 196 k-points, bands at 4 k-points): 8 s on 4 vCPUs (AMD EPYC).", "Our DFT code, r²SCAN DFPT Γ-point phonons, permittivity and Born charges with their ground state (6 atoms, 405 k-points, further k-points of its own for the field's response): 49 s on 16 vCPUs (AMD EPYC).", "pydefect, finite-size charge corrections, 13 runs: 2 to 3 s each on 4 vCPUs (AMD EPYC), summing to 29 s.", "Our DFT code, HSE06 single point of the perfect supercell for the step to the valence-band top (48 atoms, 1 k-point): 36 s on 16 vCPUs (Intel Xeon).", "Our DFT code, HSE06 single point with band edges for the step to the valence-band top (6 atoms, 147 k-points): 19 s on 16 vCPUs (Intel Xeon).", "Its runs, timed or not, include those on the perfect crystal, and the semilocal search for the defect's structures."]}}